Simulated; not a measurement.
{"formula": "Na2AuSb", "space_group": "Cmcm", "property": "point defect", "of": {"defect": "Mg on Na's site"}, "method": {"name": "r²SCAN+rVV10 supercell at one k-point, searched from several starting structures in PBEsol, corrected for its size, and set against HSE06's band edges", "program": "VASP 6.6.1, with our DFT code for the band edges and the permittivity, and pydefect 0.10.1 for the correction"}, "notes": ["Charges from +1 to −1 were calculated, in a supercell of 48 atoms whose images lie 10.9 Å apart. There, at one mean-value k-point, away from Γ, VASP relaxed eleven defect structures with PBEsol, and then, with r²SCAN+rVV10, the best at each charge that the defect held. A relaxation stops, often at its first step in the second functional, once it is predicted to gain under 4 meV more in the first or 8 meV in the second, and that gain is counted. One that runs out of steps may have up to 50 meV left. The size correction (after Kumagai and Oba) uses a static permittivity of 11 to 29 by axis.", "Only the nearest neighbours are listed, so longer bonds may be left out.", "The remaining notes are on the crystal's structure and ground state.", "Without spin–orbit coupling, a narrow gap in r²SCAN+rVV10 of a compound of Sb, Te, Hg or Tl can be too wide as well as too narrow.", "With spin–orbit coupling a gap in r²SCAN+rVV10 is usually too narrow, so it needn't be nearer the real one than the gap without."], "caution": "Some of these results are doubtful; see the notes after them.", "structure": {"cell": {"a": 9.181, "b": 7.519, "c": 5.82}, "sites": [["Na", "8g", 0.1784, 0.3365, 0.25], ["Au", "4a", 0, 0, 0], ["Sb", "4c", 0, 0.7019, 0.25]], "relaxed_in": "r²SCAN+rVV10", "starting_structure": "a measured one from the Crystallography Open Database"}, "values": {"host_band_gap_eV": 0.67, "stable_charges": [1, 0], "further_charges_may_be_stable": true, "transition_levels": [{"charges": "+1/0", "above_valence_band_eV": 0.66, "below_conduction_band_eV": 0.01, "kind": "shallow donor"}], "formation_energy_with_fermi_level_at_valence_band_top_eV": {"+1": 0.17, "0": 0.83}, "formation_energy_with_fermi_level_in_mid_gap_eV": 0.51, "growth_for_these_energies": {"favours_the_defect": "most", "chemical_potentials_from_elements_at_0_K_eV": {"Mg": -0.92, "Na": -0.79}, "in_equilibrium_with": ["solid Mg₂Au₃ from Alexandria", "solid MgAuSb (structure by analogy)", "solid NaMgSb from the Materials Project"]}}, "ground_state": {"method": "r²SCAN+rVV10", "program": "our DFT code", "energy_above_hull_meV_per_atom": 0, "magnetic_order": "none"}, "notes_on_the_results": {"notes": ["Aligned by the mean electrostatic potential, HSE06's valence-band top lies 0.19 eV below r²SCAN+rVV10's, and its conduction-band bottom 0.02 eV below r²SCAN+rVV10's, whose gap is 0.49 eV with the supercell's settings. These values leave out spin–orbit coupling, which narrows the ground state's gap by 0.15 eV. Unless it is said below, a deep level stays put while those edges move, so its depth changes by that edge's shift.", "The level (+1/0) is shallow: no deeper state of its electron was found by a search that began in PBEsol, and a hydrogen-like model with a calculated band mass of 0.25 free-electron masses binds it by under 0.01 eV.", "At a charge of +1, it has 2 Au at 2.97 Å, 4 Sb at 2.96 to 3.20 Å and 3 Na at 3.25 to 3.49 Å, where Na had 4 Sb at 3.12 to 3.35 Å, 3 Na at 3.28 to 3.45 Å and 4 Au at 3.35 to 3.51 Å (of which 2 Au are now 3.74 Å away), and lies 0.3 Å off the site.", "At a charge of −1 the extra electrons spread widely from each of the search's usual starting structures that settled in PBEsol, whose conduction band lies too low. So four distorted starting structures were relaxed again at a k-point where that band lies 0.23 eV higher. None gave a settled structure with those electrons localised in the gap. A DX centre isn't ruled out.", "With the Fermi level at the valence-band top, the formation energy is 2.87 eV at a charge of −1. By these runs that charge is never stable, and in a larger cell the defect may not keep it."], "on_the_method": {"known_error": "Twenty donors' levels were 0.15 eV from measured ones on average, but the seven deeper than 0.1 eV were 0.4 off and the worst 1.4; formation energies were 0.5 eV off for Schottky and Frenkel pairs, nearly all in halides, and a like calculation of neutral oxygen vacancies was 0.8 eV off."}}, "run_times": {"this_property": ["Our DFT code, r²SCAN single point, 2 runs (8 atoms): 9 s (48 k-points) and 17 s (192 k-points) on 4 vCPUs (Intel Xeon).", "Our DFT code, r²SCAN single point with band energies, 2 runs (8 atoms, 120 k-points): 19 s (bands at 64 k-points) and 23 s (bands at 118 k-points) on 4 vCPUs (AMD EPYC).", "Our DFT code, HSE06 single point with band energies (8 atoms, 105 k-points, bands at 7 k-points): 1.9 min on 16 vCPUs (AMD EPYC).", "Our DFT code, r²SCAN single point with band energies (8 atoms, 108 k-points, bands at 4 k-points): 11 s on 4 vCPUs (AMD EPYC).", "Our DFT code, r²SCAN DFPT Γ-point phonons, permittivity and Born charges with their ground state (8 atoms, 192 k-points, 1,200-point k-mesh for the density and further k-points of its own for the field's response): 1.8 min on 16 vCPUs (AMD EPYC).", "pydefect, finite-size charge corrections, 10 runs: 2 to 5 s each on 4 vCPUs (Intel Xeon), summing to 34 s.", "Its runs, timed or not, include those on the perfect crystal, and any on an element, but not those behind its hull of competing phases."]}}